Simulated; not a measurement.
{"formula": "BaCN2", "space_group": "R-3c", "property": "effective masses", "method": {"name": "r²SCAN without spin–orbit coupling or phonons, as the bare bands' conductivity masses, averaged over each edge's carriers at 300 K", "program": "The DFT code and BoltzTraP2 26.3.1", "known_error": "In our tests against HSE06 with spin–orbit coupling, r²SCAN's mean masses were 8% off for the electrons of 12 semiconductors and 13% off for the holes of nine, which were mostly too light."}, "notes": ["A carrier's mass is the harmonic mean over directions.", "The distance to the next band is the least at one k-point, among the states within 0.1 eV of the edge.", "The remaining notes are on the crystal's structure and ground state.", "A real form can lie above another if it is made at high pressure or temperature. DFT can also misrank two forms, as r²SCAN puts rutile above anatase, and hcp Co above bcc.", "The gap in r²SCAN is typically 20 to 30% too narrow, by our tests."], "structure": {"cell": {"a": 14.881, "c": 7.521}, "sites": [["Ba", "18e", 0.2084, 0, 0.25], ["C", "18e", 0.7829, 0, 0.25], ["N", "36f", 0.0465, 0.2392, 0.8931]], "relaxed_in": "r²SCAN", "starting_structure": "a calculated one from the Materials Project"}, "values": {"electron_mass_mₑ": 0.84, "electron_masses_by_direction_mₑ": {"in the ab plane": 0.74, "along c": 1.2}, "electron_density_of_states_mass_mₑ": 0.84, "effective_density_of_conduction_states_at_300_K_per_cm3": 1.9e+19, "conduction_bottom_at": "Γ", "distance_to_the_next_conduction_band_eV": 1.55, "hole_mass_mₑ": 2.4, "hole_masses_by_direction_mₑ": {"in the ab plane": 3.7, "along c": 1.4}, "hole_density_of_states_mass_mₑ": 5.1, "effective_density_of_valence_states_at_300_K_per_cm3": 2.9e+20, "valence_top_at": "Γ", "distance_to_the_next_valence_band_eV": 0.0}, "ground_state": {"method": "r²SCAN", "program": "dft", "energy_above_hull_meV_per_atom": 53, "magnetic_order": "none"}, "notes_on_the_results": {"notes": ["The remaining notes are on the crystal's structure and ground state.", "The crystal lies 53 meV per atom above another structure of this formula, one from our own calculations in space group I4/mcm."]}, "run_times": {"this_property": ["r²SCAN single point with band energies, 6 runs (24 atoms, 3×3×3 k-mesh): from 5 s (bands at 26 k-points) to 35 s (bands at 320 k-points) on 16 vCPUs (AMD EPYC), summing to 2.2 min.", "BoltzTraP2, band interpolation and Boltzmann transport (24 atoms, 8 bands, 523 irreducible k-points): 12 s on 4 vCPUs (AMD EPYC).", "Together these used 37 vCPU-minutes."]}}